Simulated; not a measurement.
{"formula": "C7H8O3", "space_group": "P-1", "property": "relaxed structure and formation energy", "method": {"name": "r²SCAN+rVV10", "program": "dft", "known_error": "On molecular and organic crystals with hydrogen in our tests, none with a Hubbard U, it put 14 formation energies 0.1 eV per atom below their measured enthalpies, and made volumes 5% too small, on average. Its competing phases and elements may have used any of our builds. Put on one zero, their energies agreed within 0.13 meV per atom in nine of ten, but about one magnetic run in fifty ended in another state."}, "notes": ["The hull is built from a list of measured and predicted phases of these elements, in the same method. Most of those were relaxed by a learned potential and then loosely by DFT, which in a few left the potential's cell as it was.", "The formation energy leaves out zero-point energy, which matters with so much hydrogen.", "The cohesive energy is relative to free atoms, and not to free molecules.", "An organic compound can lie far above the hull and still keep, since its bonds change only over high barriers.", "The groups are judged by their atoms' distances, and leave out bonds to metals.", "A label such as C1 counts that element's sites, in the structure's order.", "The formation energy is relative to graphite, H₂ molecules and O₂ molecules.", "Our list of phases has no other structure of this formula, so none was compared.", "In a crystal of molecules, the gap in r²SCAN+rVV10 was typically 35 to 45% narrower than by G₀W₀ in our tests."], "structure": {"cell": {"a": 7.006, "b": 7.344, "c": 7.529, "alpha": 60.94, "beta": 66.88, "gamma": 74.44}, "sites": [["C", "2i", 0.0365, 0.1857, 0.1775], ["C", "2i", 0.1309, 0.2763, 0.9645], ["C", "2i", 0.1536, 0.7446, 0.1116], ["C", "2i", 0.1696, 0.8769, 0.7393], ["C", "2i", 0.2379, 0.684, 0.2876], ["C", "2i", 0.2589, 0.8401, 0.8987], ["C", "2i", 0.3562, 0.4653, 0.3408], ["H", "2i", 0.1186, 0.1526, 0.2871], ["H", "2i", 0.1096, 0.6878, 0.4279], ["H", "2i", 0.2871, 0.3241, 0.8883], ["H", "2i", 0.2548, 0.3478, 0.3923], ["H", "2i", 0.3404, 0.8002, 0.2379], ["H", "2i", 0.4205, 0.4176, 0.4694], ["H", "2i", 0.4842, 0.4622, 0.2003], ["H", "2i", 0.4899, 0.0444, 0.3196], ["O", "2i", 0.0398, 0.3142, 0.8215], ["O", "2i", 0.2684, 0.9594, 0.5442], ["O", "2i", 0.4484, 0.9, 0.8372]], "relaxed_in": "r²SCAN+rVV10", "before_relaxation": {"source": "a measured one from the Crystallography Open Database", "space_group": "P-1", "cell": {"a": 7.144, "b": 7.641, "c": 7.7, "alpha": 62.13, "beta": 68.28, "gamma": 76.39}, "sites": [["C", "2i", 0.0234, 0.1798, 0.1888], ["C", "2i", 0.1122, 0.2663, 0.9883], ["C", "2i", 0.1675, 0.7501, 0.092], ["C", "2i", 0.1765, 0.881, 0.7331], ["C", "2i", 0.2483, 0.6929, 0.2665], ["C", "2i", 0.2665, 0.8418, 0.8888], ["C", "2i", 0.3409, 0.485, 0.3339], ["H", "2i", 0.0923, 0.1649, 0.2857], ["H", "2i", 0.1319, 0.7286, 0.3835], ["H", "2i", 0.2374, 0.3089, 0.9298], ["H", "2i", 0.2414, 0.3954, 0.3782], ["H", "2i", 0.3228, 0.795, 0.2292], ["H", "2i", 0.3901, 0.4539, 0.4462], ["H", "2i", 0.4511, 0.4718, 0.2212], ["H", "2i", 0.4646, 0.0822, 0.3086], ["O", "2i", 0.0228, 0.3059, 0.8447], ["O", "2i", 0.2702, 0.9633, 0.5471], ["O", "2i", 0.4536, 0.8984, 0.8314]]}}, "values": {"formation_energy_eV_per_atom": -0.342, "energy_above_hull_meV_per_atom": 227, "cohesive_energy_eV_per_atom": 4.85, "band_gap_eV": 3.3, "gap_is_direct": false, "least_direct_gap_eV": 3.32, "density_g_per_cm3": 1.5, "volume_Å3_per_atom": 8.61, "magnetic_order": "none", "covalent_groups_of_non_metals_per_formula_unit": {"C7H8O3": 1}, "dimensions_of_bonding": 0, "is_polar": false, "nearest_neighbours_Å": {"H–O": 0.99, "C–H": 1.08, "C–O": 1.25}, "neighbours": {"C1": "1 H at 1.08 Å and 2 C at 1.35 and 1.43 Å (C–C–C 120°)", "C2": "1 H at 1.08 Å, 1 O at 1.34 Å and 1 C at 1.35 Å (O–C–C 123°)", "C3, C4 and C6": "1 O at 1.25 to 1.36 Å and 2 C at 1.36 to 1.48 Å", "C5": "2 H at 1.09 Å (107° apart) and 2 C at 1.48 and 1.53 Å (C–C–C 110°)", "C7": "3 H at 1.09 Å and 1 C at 1.53 Å", "H1, H2, H3, H4, H5, H6 and H7": "1 C at 1.08 to 1.09 Å", "H8": "1 O at 0.99 Å, facing 1 O at 1.76 Å (O–H···O 148°)", "O1": "2 C at 1.34 and 1.36 Å (120° apart)", "O2": "1 C at 1.25 Å", "O3": "1 H at 0.99 Å and 1 C at 1.34 Å"}, "lowest_mixture_of_other_formulas": [{"formula": "H2O", "space_group": "R-3", "share_of_atoms": 0.5, "formation_energy_eV_per_atom": -1.067, "structure_is_from": "the Materials Project"}, {"formula": "C", "share_of_atoms": 0.361}, {"formula": "CH4", "space_group": "I-43m", "share_of_atoms": 0.139, "formation_energy_eV_per_atom": -0.258, "structure_is_from": "the Materials Project"}], "energy_above_that_mixture_meV_per_atom": 227}, "measured": ["Measured at 293 K: a = 7.144 Å, b = 7.641 Å, c = 7.700 Å, α = 62.13°, β = 68.28° and γ = 76.39° (Brown et al., Acta Crystallographica C, 1995; COD 2003636). The relaxed volume is 9.9% smaller. In the measured cell, the relaxed fractional coordinates put every atom but H within 0.18 Å of its measured place, and every H within 0.38 Å. A measured place of H is often rough, above all where it was found with X-rays, which hardly see H and put it too near the atom that it is bonded to.", "Measured: volume 9.56 Å³/atom (293 K, diffraction)."], "notes_on_the_results": {"notes": ["DFT reaches this structure both by itself and after a learned potential has taken the relaxation's first steps. No distortion of lower symmetry was looked for, except any that an order of spins or orbitals brings, so the crystal may be unstable against one.", "Its volume ends 10% smaller than in the measured structure from which it began. The calculation leaves out thermal and zero-point expansion.", "The strongest bonds, judged by their lengths, form separate C₇H₈O₃ groups, and the shortest contact between those is H–O at 1.76 Å. Between atoms other than H it is O–O at 2.64 Å.", "No moments survive from a start with parallel spins.", "The band gap is indirect, from the zone-boundary point k = (0, 0.5, 0.5) to the zone-boundary point k = (0.5, 0.5, 0). The least direct gap lies at the zone-boundary point k = (0.5, 0.5, 0). Here k is in the reciprocal axes of the conventional cell."]}, "run_times": {"relaxation_and_ground_state": ["The learned potential PET-MAD, first guess at the structure, which DFT may not use (36 atoms): 25 s on 4 vCPUs (AMD EPYC).", "r²SCAN+rVV10 single point, 2 runs (36 atoms, 36 k-points, spin-polarised): 10 s each on 16 vCPUs (AMD EPYC).", "r²SCAN+rVV10 relaxation, 5 runs (36 atoms): from 7 s (36 k-points, 2 steps) to 28 s (36 k-points, 16 steps) on 16 vCPUs (AMD EPYC), summing to 82 s.", "r²SCAN+rVV10 single point with band energies, 2 runs (36 atoms, 36 k-points): 7 s (bands at 60 k-points) and 9 s (bands at 126 k-points) on 16 vCPUs (AMD EPYC).", "Together these used 33 vCPU-minutes."]}}